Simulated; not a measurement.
{"formula": "C16H14Cl2Mo2N6O5", "space_group": "P-1", "property": "spin–orbit splittings at the band edges", "method": {"name": "r²SCAN with spin–orbit coupling", "program": "dft", "known_error": "In our tests on 11 semiconductors with no atom heavier than tellurium, r²SCAN's split-off energies were typically 5% under the measured ones (in Carrier and Wei, arXiv:cond-mat/0403409), while its gaps are usually too narrow, and its spin splittings have had only one test against measurement (Sakano et al., arXiv:1205.3005)."}, "notes": ["The bands, and so the gap, were made self-consistent with spin–orbit coupling, with no atom moved.", "The crystal has an inversion, which with time reversal keeps every level twofold, so no band's spins are split.", "Coordinates of k are in the reciprocal axes of the conventional cell.", "The remaining notes are on the crystal's structure and ground state.", "In a crystal of molecules, the gap in r²SCAN+rVV10 was typically 35 to 45% narrower than by G₀W₀ in our tests."], "structure": {"cell": {"a": 7.573, "b": 7.721, "c": 9.938, "alpha": 69.36, "beta": 83.63, "gamma": 73.86}, "sites": [["Mo", "2i", 0.1041, 0.0454, 0.1428], ["C", "2i", 0.0409, 0.6225, 0.2855], ["C", "2i", 0.0482, 0.5229, 0.6533], ["C", "2i", 0.2131, 0.1514, 0.6737], ["C", "2i", 0.226, 0.4771, 0.6013], ["C", "2i", 0.2278, 0.5901, 0.2293], ["C", "2i", 0.3099, 0.2888, 0.6109], ["C", "2i", 0.3636, 0.4236, 0.23], ["C", "2i", 0.4865, 0.5112, 0.8388], ["O", "1a", 0, 0, 0], ["O", "2i", 0.0702, 0.7708, 0.8367], ["O", "2i", 0.2791, 0.1401, 0.0483], ["N", "2i", 0.0415, 0.1944, 0.7245], ["N", "2i", 0.2924, 0.745, 0.1645], ["N", "2i", 0.4649, 0.6809, 0.1238], ["H", "2i", 0.0214, 0.3313, 0.3537], ["H", "2i", 0.2721, 0.0024, 0.6839], ["H", "2i", 0.2969, 0.5889, 0.5522], ["H", "2i", 0.3533, 0.2776, 0.2735], ["H", "2i", 0.3499, 0.586, 0.8623], ["H", "2i", 0.4489, 0.2463, 0.5723], ["H", "2i", 0.4569, 0.2274, 0.9341], ["Cl", "2i", 0.2201, 0.969, 0.3796]], "relaxed_in": "r²SCAN+rVV10", "starting_structure": "a measured one from the Crystallography Open Database"}, "values": {"r²SCAN_gap_without_the_coupling_eV": 2.25, "r²SCAN_gap_with_the_coupling_eV": 2.25, "valence_top_at": "zone-boundary point k = (0.5, 0, 0)", "conduction_bottom_at": "near k = (0.37, 0.23, −0.33)", "valence_spin_splitting_meV": 0, "valence_spin_splitting_coefficient_α_eV_Å": 0, "conduction_spin_splitting_meV": 0, "conduction_spin_splitting_coefficient_α_eV_Å": 0}, "ground_state": {"method": "r²SCAN+rVV10", "program": "dft", "energy_above_hull_meV_per_atom": 232, "magnetic_order": "none"}, "notes_on_the_results": {"notes": ["Without the coupling, neither edge is a threefold level that lies clear of the other bands, so no split-off energy is given."]}, "run_times": {"this_property": ["r²SCAN single point, 2 runs (45 atoms): 7 s (18 k-points) and 15 s (90 k-points) on 16 vCPUs (AMD EPYC).", "r²SCAN single point with band energies, 3 runs (45 atoms, 18 k-points): from 10 s (bands at 15 k-points) to 17 s (bands at 83 k-points) on 16 vCPUs (AMD EPYC), summing to 44 s.", "r²SCAN+SOC single point with band energies (45 atoms, 18 k-points, with a search for the band edges over many further k-points): 37 s on 16 vCPUs (AMD EPYC).", "Together these used 27 vCPU-minutes."]}}